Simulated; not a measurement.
{"material": "AgMg(110) on YB₆(111) (calcium hexaboride structure)", "family": "metal films on borides", "design": {"metal": "AgMg(110)", "substrate": "YB6(111)"}, "interface": "AgMg(110) on YB₆(111) (calcium hexaboride structure)", "metal_structure": "caesium chloride", "model": "A clean film on a clean face, at 0 K. It is strained to a common cell with at least six of its atoms to a layer, and never to a smaller one or a multiple of that, even where the two lattices match, so it usually meets the face at many different sites. The work of adhesion is the work to part them, or twice the metal's surface energy if that is less. The contact angle follows from it by the Young–Dupré equation.", "method": "r²SCAN+rVV10 with PAW at 450 eV, in the DFT code. The learned potential PET-MAD searched for the face's reconstruction and the film's placing, and DFT relaxed the lowest that it found, with the ceramic's lower half held and the film's outer layers rigid. There is no dipole correction. Each material's crystal and surface energy, and an insulator's band edges, were calculated once beforehand, and aren't among this design's timed runs.", "check_against_measurements": {"summary": "The work of adhesion was compared with published wetting, mostly read at second hand (Samsonov 1973, Passerone 2006 and 2007, and others). Nearly all is of liquid drops, whose works were divided by 0.78, the median ratio of the liquids' measured tensions to the calculated surface energies. On 18 pairs, changes were 1.21 J/m² off, against 1.36 for predicting none. All 18 were calculated to wet fully, though 13 were measured at over 90°, perhaps on oxidised faces. Each value is then twice the metal's surface energy, whatever the substrate. With one disputed pair, Cu on TiB₂, the method is no better than predicting no change. The height is unchecked. Those pairs are all on TiB₂, ZrB₂ and HfB₂, so the other borides are unchecked, as are films of Sb, Bi and compounds.", "properties": {"work of adhesion": {"bar": "missed, with an error in a change of 1.21 J/m² where at most 0.45 was allowed, and 55% of signs right where 80% were needed", "least_change_taken_as_resolved": "1.3 J/m²"}}}, "known_limit": "The work to part is the strained film's, while the metal's surface energy is the unstrained one. The contact angle, the cap on the work of adhesion and any interface energy therefore mix the two, and may be biased where the strain changes the film's area by over 5%, as it does in this cell. The size of that bias wasn't calculated.", "warnings": ["To fit the cell, the film is strained by over 7% in one direction, far more than a thick film would hold. The work to part is that strained film's, while the metal's surface energy, which sets the contact angle and caps the work of adhesion, is the unstrained one.", "The film is perfectly ordered, and none of its elements is let gather at a face. Its contact angle is only formal."], "work_of_adhesion_J_per_m2": 1.54, "work_to_part_J_per_m2": 1.54, "work_to_part_before_sides_relax_J_per_m2": 2.01, "work_to_part_by_PET_MAD_J_per_m2": 1.37, "given_back_as_sides_relax_J_per_m2": {"film": 0.2, "ceramic": 0.27}, "contact_angle_degrees": 66, "metal_surface_energy_J_per_m2": 1.09, "ceramic_surface_energy_mean_of_both_faces_J_per_m2": 1.6, "first_layer_above_highest_ceramic_atom_angstrom": 1.76, "first_layer_to_nearest_ceramic_atom": {"Ag–B": {"least_angstrom": 2.3, "mean_angstrom": 2.41, "film_atoms": 7, "film_atoms_near_the_least": 7, "near_means_within_angstrom": 0.35}, "Ag–Y": {"least_angstrom": 3.05, "mean_angstrom": 3.19, "film_atoms": 7, "film_atoms_near_the_least": 7, "near_means_within_angstrom": 0.35}, "Mg–B": {"least_angstrom": 2.43, "mean_angstrom": 2.52, "film_atoms": 7, "film_atoms_near_the_least": 7, "near_means_within_angstrom": 0.35}, "Mg–Y": {"least_angstrom": 3.27, "mean_angstrom": 3.6, "film_atoms": 7, "film_atoms_near_the_least": 4, "near_means_within_angstrom": 0.35}}, "in_the_top_angstrom_of_a_cell_of_the_bare_face": "6 B and 1 Y", "area_angstrom2": 115.6, "film_principal_strains": [0.098, -0.0162], "angle_as_laid_between_film_shortest_in_plane_bond_and_face_shortest_repeat_degrees": 0.0, "k_mesh": [5, 2, 1], "crystals": ["YB₆ is indexed in Pm-3m, with a = 4.084 Å, as DFT relaxed it. It started from the Materials Project's entry mp-2203, which PET-MAD relaxed first.", "AgMg is indexed in Pm-3m, with a = 3.288 Å, as DFT relaxed it. It started from the Crystallography Open Database's entry 1509456, which PET-MAD relaxed first."], "structure_relaxed_by_PET_MAD": {"cell_angstrom": [[5.776, 0.0, 0.0], [-0.0, 20.009, 0.0], [0.0, 0.0, 27.808]], "elements": ["B", "B", "B", "B", "B", "B", "B", "B", "B", "B", "B", "B", "Y", "Y", "Y", "Y", "B", "B", "B", "B", "B", "B", "B", "B", "B", "B", "B", "B", "B", "B", "B", "B", "B", "B", "B", "B", "B", "B", "B", "B", "Y", "Y", "Y", "Y", "B", "B", "B", "B", "B", "B", "B", "B", "B", "B", "B", "B", "B", "B", "B", "B", "B", "B", "B", "B", "B", "B", "B", "B", "Y", "Y", "Y", "Y", "B", "B", "B", "B", "B", "B", "B", "B", "B", "B", "B", "B", "B", "B", "B", "B", "B", "B", "B", "B", "B", "B", "B", "B", "Y", "Y", "Y", "Y", "B", "B", "B", "B", "B", "B", "B", "B", "B", "B", "B", "B", "Mg", "Mg", "Mg", "Mg", "Mg", "Mg", "Mg", "Ag", "Ag", "Ag", "Ag", "Ag", "Ag", "Ag", "Mg", "Mg", "Mg", "Mg", "Mg", "Mg", "Mg", "Ag", "Ag", "Ag", "Ag", "Ag", "Ag", "Ag", "Mg", "Mg", "Mg", "Mg", "Mg", "Mg", "Mg", "Ag", "Ag", "Ag", "Ag", "Ag", "Ag", "Ag", "Mg", "Mg", "Mg", "Mg", "Mg", "Mg", "Mg", "Ag", "Ag", "Ag", "Ag", "Ag", "Ag", "Ag"], "positions_angstrom": [[3.692, 14.544, 5.501], [0.804, 19.546, 5.501], [3.692, 4.54, 5.501], [0.804, 9.542, 5.501], [2.086, 14.543, 5.502], [4.974, 19.545, 5.502], [2.086, 4.538, 5.502], [4.974, 9.541, 5.502], [0.0, 10.932, 5.5], [2.888, 15.934, 5.5], [0.0, 0.928, 5.5], [2.888, 5.93, 5.5], [2.886, 11.676, 6.113], [5.774, 16.678, 6.113], [2.886, 1.671, 6.113], [5.774, 6.673, 6.113], [4.915, 13.837, 6.274], [2.027, 18.839, 6.274], [4.915, 3.833, 6.274], [2.027, 8.835, 6.274], [0.862, 13.837, 6.275], [3.75, 18.839, 6.275], [0.862, 3.832, 6.275], [3.75, 8.835, 6.275], [0.0, 12.345, 6.273], [2.888, 17.347, 6.273], [0.0, 2.34, 6.273], [2.888, 7.342, 6.273], [0.869, 12.837, 7.724], [3.757, 17.839, 7.724], [0.869, 2.832, 7.724], [3.757, 7.835, 7.724], [4.907, 12.837, 7.724], [2.018, 17.84, 7.724], [4.907, 2.833, 7.724], [2.018, 7.835, 7.724], [0.0, 14.343, 7.724], [2.888, 19.345, 7.724], [0.0, 4.338, 7.724], [2.888, 9.341, 7.724], [0.0, 10.012, 8.303], [2.888, 15.014, 8.303], [0.0, 0.007, 8.303], [2.888, 5.01, 8.303], [2.018, 12.174, 8.683], [4.906, 17.176, 8.683], [2.018, 2.17, 8.683], [4.906, 7.172, 8.683], [3.758, 12.174, 8.683], [0.87, 17.176, 8.683], [3.758, 2.17, 8.683], [0.87, 7.172, 8.683], [2.888, 10.667, 8.683], [0.0, 15.67, 8.683], [2.888, 0.663, 8.683], [0.0, 5.665, 8.683], [3.784, 11.169, 10.087], [0.893, 16.17, 10.11], [3.754, 1.165, 10.104], [0.85, 6.168, 10.095], [2.037, 11.17, 10.096], [4.92, 16.171, 10.116], [2.006, 1.155, 10.103], [4.879, 6.161, 10.087], [2.906, 12.681, 10.107], [0.006, 17.689, 10.111], [2.867, 2.668, 10.095], [-0.009, 7.686, 10.083], [0.053, 13.347, 10.958], [2.948, 18.359, 10.918], [-0.008, 3.361, 10.89], [2.799, 8.308, 10.66], [4.945, 10.524, 11.036], [2.041, 15.504, 11.096], [4.889, 0.518, 11.087], [1.978, 5.498, 11.04], [0.898, 10.508, 11.036], [3.794, 15.508, 11.104], [0.86, 0.519, 11.092], [3.718, 5.485, 11.021], [2.925, 13.989, 11.1], [5.761, 19.011, 11.093], [2.835, 3.984, 11.047], [5.803, 9.013, 11.016], [3.828, 14.479, 12.536], [0.866, 19.518, 12.535], [3.71, 4.49, 12.465], [0.91, 9.484, 12.471], [2.049, 14.48, 12.542], [4.864, 19.519, 12.536], [1.948, 4.512, 12.489], [4.949, 9.496, 12.454], [5.815, 11.012, 12.49], [2.921, 16.03, 12.539], [5.753, 1.065, 12.524], [2.856, 6.004, 12.453], [2.904, 11.458, 12.708], [5.888, 16.72, 12.763], [2.894, 1.705, 12.729], [5.629, 6.77, 12.684], [4.964, 13.774, 13.55], [1.99, 18.813, 13.513], [4.853, 3.882, 13.437], [2.107, 8.798, 13.35], [0.933, 13.77, 13.54], [3.712, 18.872, 13.554], [0.769, 3.928, 13.498], [3.79, 8.768, 13.308], [0.084, 12.309, 13.487], [2.858, 17.364, 13.521], [-0.098, 2.41, 13.509], [2.947, 7.384, 13.273], [5.694, 20.143, 14.879], [7.268, 37.53, 15.661], [4.14, 22.831, 15.502], [6.1, 29.515, 14.959], [8.281, 25.447, 14.85], [4.501, 32.145, 15.469], [8.802, 34.887, 14.874], [7.109, 22.689, 15.419], [8.562, 20.176, 15.429], [5.409, 25.396, 15.34], [7.425, 32.21, 15.386], [3.203, 29.567, 15.401], [5.916, 34.98, 15.42], [4.404, 37.504, 15.402], [8.101, 21.87, 17.769], [3.796, 18.999, 17.737], [6.298, 24.632, 17.737], [8.015, 30.325, 17.724], [4.354, 27.488, 17.349], [6.339, 33.109, 17.766], [4.851, 35.992, 17.728], [5.256, 21.916, 17.737], [6.708, 19.371, 17.614], [9.174, 24.788, 17.497], [5.129, 30.264, 17.54], [7.244, 27.359, 16.991], [3.418, 33.077, 17.719], [7.737, 35.608, 17.599], [5.552, 20.346, 19.983], [7.202, 37.496, 19.983], [3.902, 23.204, 19.983], [6.377, 28.921, 19.983], [8.027, 26.063, 19.983], [4.727, 31.78, 19.983], [8.853, 34.638, 19.983], [6.79, 23.204, 19.983], [8.44, 20.346, 19.983], [5.139, 26.063, 19.983], [7.615, 31.78, 19.983], [3.489, 28.921, 19.983], [5.964, 34.638, 19.983], [4.314, 37.496, 19.983], [7.615, 21.775, 22.308], [3.489, 18.916, 22.308], [5.964, 24.633, 22.308], [8.44, 30.35, 22.308], [4.314, 27.492, 22.308], [6.79, 33.209, 22.308], [5.139, 36.067, 22.308], [4.727, 21.775, 22.308], [6.377, 18.916, 22.308], [8.853, 24.633, 22.308], [5.552, 30.35, 22.308], [7.202, 27.492, 22.308], [3.902, 33.209, 22.308], [8.027, 36.067, 22.308]]}, "structure_relaxed_by_DFT": {"cell_angstrom": [[5.776, 0.0, 0.0], [-0.0, 20.009, 0.0], [0.0, 0.0, 27.808]], "elements": ["B", "B", "B", "B", "B", "B", "B", "B", "B", "B", "B", "B", "Y", "Y", "Y", "Y", "B", "B", "B", "B", "B", "B", "B", "B", "B", "B", "B", "B", "B", "B", "B", "B", "B", "B", "B", "B", "B", "B", "B", "B", "Y", "Y", "Y", "Y", "B", "B", "B", "B", "B", "B", "B", "B", "B", "B", "B", "B", "B", "B", "B", "B", "B", "B", "B", "B", "B", "B", "B", "B", "Y", "Y", "Y", "Y", "B", "B", "B", "B", "B", "B", "B", "B", "B", "B", "B", "B", "B", "B", "B", "B", "B", "B", "B", "B", "B", "B", "B", "B", "Y", "Y", "Y", "Y", "B", "B", "B", "B", "B", "B", "B", "B", "B", "B", "B", "B", "Mg", "Mg", "Mg", "Mg", "Mg", "Mg", "Mg", "Ag", "Ag", "Ag", "Ag", "Ag", "Ag", "Ag", "Mg", "Mg", "Mg", "Mg", "Mg", "Mg", "Mg", "Ag", "Ag", "Ag", "Ag", "Ag", "Ag", "Ag", "Mg", "Mg", "Mg", "Mg", "Mg", "Mg", "Mg", "Ag", "Ag", "Ag", "Ag", "Ag", "Ag", "Ag", "Mg", "Mg", "Mg", "Mg", "Mg", "Mg", "Mg", "Ag", "Ag", "Ag", "Ag", "Ag", "Ag", "Ag"], "positions_angstrom": [[3.692, 14.544, 5.501], [0.804, 19.546, 5.501], [3.692, 4.54, 5.501], [0.804, 9.542, 5.501], [2.086, 14.543, 5.502], [4.974, 19.545, 5.502], [2.086, 4.538, 5.502], [4.974, 9.541, 5.502], [0.0, 10.932, 5.5], [2.888, 15.934, 5.5], [0.0, 0.928, 5.5], [2.888, 5.93, 5.5], [2.886, 11.676, 6.113], [5.774, 16.678, 6.113], [2.886, 1.671, 6.113], [5.774, 6.673, 6.113], [4.915, 13.837, 6.274], [2.027, 18.839, 6.274], [4.915, 3.833, 6.274], [2.027, 8.835, 6.274], [0.862, 13.837, 6.275], [3.75, 18.839, 6.275], [0.862, 3.832, 6.275], [3.75, 8.835, 6.275], [0.0, 12.345, 6.273], [2.888, 17.347, 6.273], [0.0, 2.34, 6.273], [2.888, 7.342, 6.273], [0.869, 12.837, 7.724], [3.757, 17.839, 7.724], [0.869, 2.832, 7.724], [3.757, 7.835, 7.724], [4.907, 12.837, 7.724], [2.018, 17.84, 7.724], [4.907, 2.833, 7.724], [2.018, 7.835, 7.724], [0.0, 14.343, 7.724], [2.888, 19.345, 7.724], [0.0, 4.338, 7.724], [2.888, 9.341, 7.724], [0.0, 10.012, 8.303], [2.888, 15.014, 8.303], [0.0, 0.007, 8.303], [2.888, 5.01, 8.303], [2.018, 12.174, 8.683], [4.906, 17.176, 8.683], [2.018, 2.17, 8.683], [4.906, 7.172, 8.683], [3.758, 12.174, 8.683], [0.87, 17.176, 8.683], [3.758, 2.17, 8.683], [0.87, 7.172, 8.683], [2.888, 10.667, 8.683], [0.0, 15.67, 8.683], [2.888, 0.663, 8.683], [0.0, 5.665, 8.683], [3.778, 11.168, 10.093], [0.888, 16.168, 10.116], [3.75, 1.169, 10.111], [0.853, 6.167, 10.102], [2.036, 11.177, 10.1], [4.916, 16.17, 10.119], [2.001, 1.161, 10.108], [4.885, 6.165, 10.1], [2.907, 12.679, 10.11], [0.005, 17.686, 10.118], [2.87, 2.671, 10.104], [-0.004, 7.68, 10.092], [0.054, 13.341, 10.798], [2.901, 18.351, 10.734], [-0.032, 3.372, 10.731], [2.888, 8.362, 10.531], [4.939, 10.519, 11.036], [2.037, 15.497, 11.093], [4.883, 0.514, 11.086], [1.984, 5.503, 11.052], [0.895, 10.511, 11.03], [3.787, 15.503, 11.096], [0.854, 0.518, 11.094], [3.726, 5.498, 11.047], [2.926, 13.987, 11.094], [5.753, 19.01, 11.094], [2.841, 3.99, 11.059], [5.812, 9.01, 11.023], [3.818, 14.472, 12.527], [0.853, 19.51, 12.525], [3.723, 4.49, 12.466], [0.915, 9.506, 12.465], [2.037, 14.47, 12.52], [4.847, 19.516, 12.519], [1.942, 4.509, 12.485], [4.953, 9.497, 12.45], [5.812, 11.026, 12.466], [2.91, 16.027, 12.522], [5.741, 1.06, 12.517], [2.854, 5.997, 12.484], [2.903, 11.485, 12.672], [5.844, 16.671, 12.713], [2.878, 1.687, 12.7], [5.696, 6.766, 12.659], [4.958, 13.782, 13.542], [1.982, 18.807, 13.507], [4.864, 3.874, 13.442], [2.115, 8.828, 13.351], [0.904, 13.778, 13.497], [3.695, 18.864, 13.526], [0.77, 3.902, 13.477], [3.789, 8.767, 13.298], [0.07, 12.316, 13.474], [2.853, 17.361, 13.499], [-0.092, 2.399, 13.517], [2.92, 7.399, 13.292], [5.681, 20.121, 14.915], [7.268, 37.53, 15.691], [4.158, 22.794, 15.507], [6.062, 29.529, 14.954], [8.286, 25.426, 14.928], [4.502, 32.137, 15.489], [8.785, 34.874, 14.919], [7.092, 22.684, 15.419], [8.551, 20.144, 15.413], [5.411, 25.351, 15.343], [7.389, 32.201, 15.39], [3.17, 29.486, 15.398], [5.9, 34.941, 15.422], [4.367, 37.493, 15.393], [8.141, 21.875, 17.73], [3.876, 19.048, 17.7], [6.412, 24.691, 17.701], [7.999, 30.331, 17.678], [4.315, 27.453, 17.369], [6.337, 33.1, 17.749], [4.818, 35.982, 17.689], [5.306, 21.959, 17.75], [6.765, 19.39, 17.638], [9.294, 24.724, 17.547], [5.108, 30.213, 17.55], [7.17, 27.436, 16.889], [3.407, 33.096, 17.698], [7.7, 35.603, 17.613], [5.591, 20.36, 19.945], [7.241, 37.51, 19.945], [3.94, 23.218, 19.945], [6.416, 28.935, 19.945], [8.066, 26.077, 19.945], [4.766, 31.794, 19.945], [8.891, 34.652, 19.945], [6.828, 23.218, 19.945], [8.479, 20.36, 19.945], [5.178, 26.077, 19.945], [7.654, 31.794, 19.945], [3.528, 28.935, 19.945], [6.003, 34.652, 19.945], [4.353, 37.51, 19.945], [7.654, 21.789, 22.27], [3.528, 18.931, 22.27], [6.003, 24.648, 22.27], [8.479, 30.364, 22.27], [4.353, 27.506, 22.27], [6.828, 33.223, 22.27], [5.178, 36.081, 22.27], [4.766, 21.789, 22.27], [6.416, 18.931, 22.27], [8.891, 24.648, 22.27], [5.591, 30.364, 22.27], [7.241, 27.506, 22.27], [3.94, 33.223, 22.27], [8.066, 36.081, 22.27]]}, "notes_on_the_results": {"warnings": ["The ceramic's top, from which the height is taken, is at its highest B, and 0.26 Å above the bare face's. Of the atoms in its outer 1 Å, 9 of 24 B have risen by 0.16 to 0.26 Å. The rest have kept their heights within 0.1 Å."]}, "run_times": ["search of a film's placings with PET-MAD (168 atoms): 146 s on 16 vCPUs (AMD EPYC).", "r²SCAN+rVV10 relaxation of a slab, 5 runs (56 to 168 atoms): 46 to 577 s each on 16 vCPUs (AMD EPYC, Intel Xeon)."]}